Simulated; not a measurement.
{"formula": "Ag2BiSbSe4", "space_group": "Imma", "property": "point defect", "of": {"defect": "Te on Sb's site"}, "method": {"name": "HSE06 supercell at one k-point, with the atoms held where r²SCAN left them after a search in PBEsol, and corrected for its size", "program": "VASP 6.6.1, with our DFT code for the band gap and the permittivities, our DFT code for the step to the valence-band top, and pydefect 0.10.1 for the correction", "known_error": "Twenty donors' levels were 0.13 eV from measured ones on average, but the eight deeper than 0.1 eV were 0.3 off and the worst 1.2. Any check of this hybrid's levels against measurement, here or in the notes, used r²SCAN's step from the supercell's highest filled level to the valence-band top. None was repeated with the hybrid's own step, which is used here. That step is calculated in our DFT code, and is taken to be the same in VASP."}, "notes": ["Charges from +1 to −1 were calculated, in a supercell of 64 atoms whose images lie 11.6 Å apart. There, at one mean-value k-point, away from Γ, VASP relaxed eleven defect structures with PBEsol, and then, with r²SCAN, the best at each charge that the defect held. A relaxation stops, often at its first step in the second functional, once it is predicted to gain under 4 meV more in the first or 8 meV in the second, and that gain is counted. One that runs out of steps may have up to 50 meV left. The size correction (after Kumagai and Oba) uses a static permittivity of 80 to over 200 by axis.", "Only the nearest neighbours are listed, so longer bonds may be left out.", "The remaining notes are on the crystal's structure and ground state.", "r²SCAN puts Cu's and Ag's filled d levels too high, so such a compound's gap is typically 0.6 to 1.1 eV too narrow, and can close."], "caution": "Some of these results are doubtful; see the notes after them.", "structure": {"cell": {"a": 8.181, "b": 8.224, "c": 11.604}, "sites": [["Ag", "4a", 0, 0, 0], ["Ag", "4c", 0.25, 0.25, 0.25], ["Bi", "4b", 0, 0, 0.5], ["Sb", "4d", 0.25, 0.25, 0.75], ["Se", "8h", 0, 0.0015, 0.246], ["Se", "8i", 0.2419, 0.25, 0.0007]], "relaxed_in": "r²SCAN", "starting_structure": "a calculated one from the Alexandria database"}, "values": {"host_band_gap_eV": 0.66, "stable_charges": [1, 0], "further_charges_may_be_stable": true, "transition_levels": [{"charges": "+1/0", "above_valence_band_eV": 0.35, "below_conduction_band_eV": 0.31}]}, "ground_state": {"method": "r²SCAN", "program": "our DFT code", "energy_above_hull_meV_per_atom": 18, "magnetic_order": "none"}, "notes_on_the_results": {"notes": ["VASP then ran HSE06 on three of the defect's structures and on the perfect cell, with the atoms held. Those are the states that were stable in r²SCAN or might become so, and the hybrid hasn't tested any other charge. The valence-band top is the perfect cell's highest level, moved by HSE06's own step from its k-point to the true top, and the gap of 0.7 eV is HSE06's by our DFT code. These values leave out spin–orbit coupling, which narrows the ground state's gap by 0.08 eV. The step from the perfect cell's highest filled level to the valence-band top is 0.39 eV, by two HSE06 runs in our DFT code on r²SCAN's structures: the perfect supercell at its one k-point, and the crystal's own cell on a k-mesh. Having only one k-point shifts that level, usually downwards through the exact exchange, and counting the step from it cancels that error.", "A charge of −1 isn't counted, since its last carriers may belong to the host, and stay near the defect only in so small a cell. But it may be a real state of the defect.", "As the Fermi level rises through the gap, the defect's charge seems to go from +1 to 0, then −1. (+1/0) lies 0.35 eV above the valence-band top and 0.31 eV below the conduction-band bottom. (0/−1) isn't settled, and came out 0.48 eV above the valence-band top and 0.18 eV below the conduction-band bottom.", "Counting from the valence-band top, the study from r²SCAN's energies, in the same gap, has (+1/0) at 0.41 eV.", "At a charge of +1, it has 6 Se at 2.84 to 3.00 Å, where Sb had 6 Se at 2.91 Å. At a charge of 0, with one unpaired electron and 40% of the atoms' spin on one Te, it has 6 Se at 2.83 to 3.20 Å, where Sb had 6 Se at 2.91 Å. At a charge of −1, it has 6 Se at 2.82 to 3.33 Å, where Sb had 6 Se at 2.91 Å.", "At a charge of −1 the extra electrons spread widely from each of the search's usual starting structures that settled in PBEsol, whose conduction band lies too low. So four distorted starting structures were relaxed again at a k-point where that band lies 0.56 eV higher. The lowest structure that kept those electrons localised wasn't the best at that charge back at the usual k-point. A DX centre isn't ruled out."]}, "run_times": {"this_property": ["Our DFT code, HSE06 single point with band energies (16 atoms, 48 k-points, bands at 9 k-points): 6.2 min on 16 vCPUs (Intel Xeon).", "Our DFT code, HSE06 single point (16 atoms, 48 k-points): 3.6 min on 16 vCPUs (Intel Xeon).", "Our DFT code, r²SCAN single point with band energies (16 atoms, 48 k-points, bands at 4 k-points): 32 s on 4 vCPUs (Intel Xeon).", "Our DFT code, r²SCAN DFPT Γ-point phonons, permittivity and Born charges with their ground state (16 atoms, 72 k-points, 7×7×7 k-mesh for the density and further k-points of its own for the field's response): 9.0 min on 16 vCPUs (Intel Xeon).", "Our DFT code, r²SCAN DFPT Γ-point phonons with their ground state (16 atoms, 6×6×6 k-mesh): 6.0 min on 16 vCPUs (Intel Xeon).", "pydefect, finite-size charge corrections, 19 runs: 2 to 4 s each on 4 vCPUs, summing to 47 s.", "Our DFT code, HSE06 single point of the perfect supercell for the step to the valence-band top (64 atoms, 1 k-point): 32 s on 16 vCPUs (Intel Xeon).", "Our DFT code, HSE06 single point with band edges for the step to the valence-band top (16 atoms, 80 k-points): 51 s on 16 vCPUs (Intel Xeon).", "Its runs, timed or not, include those on the perfect crystal, and the semilocal search for the defect's structures."]}}